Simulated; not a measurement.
{"formula": "LaScMgZn", "space_group": "P4mm", "property": "plasma frequency and Fermi velocity", "method": {"name": "r²SCAN", "program": "The DFT code and BoltzTraP2 26.3.1", "known_error": "In our tests on 28 metals, its plasma frequencies missed the measured ones by 13% in the median and were mostly too high, most of all in the magnets Fe and FeSn, at 1.7 and 2.6 times the measured."}, "notes": ["BoltzTraP2 interpolated the bands from 476 irreducible k-points. The sums over the Fermi surface are at 300 K, without spin–orbit coupling. The plasma frequency is Drude's, unscreened. All electrons are taken to have one mean free path λ, which isn't calculated. Correlations that make electrons heavier are left out.", "These are the figures of the magnetic order that is given, and can change much with that order."], "caution": "The crystal's structure or ground state is in some doubt; see the notes after the results.", "structure": {"cell": {"a": 3.548, "c": 7.841}, "sites": [["La", "1a", 0, 0, 0], ["Sc", "1a", 0, 0, 0.4424], ["Mg", "1b", 0.5, 0.5, 0.6853], ["Zn", "1b", 0.5, 0.5, 0.2716]], "relaxed_in": "r²SCAN", "starting_structure": "a calculated one from the Alexandria database"}, "values": {"plasma_frequency_eV": 2.74, "rms_fermi_velocity_1e5_m_per_s": 2.83, "resistivity_times_mean_free_path_1e-16_ohm_m2": 21.3, "lowest_plasma_frequency_eV": 2.61, "highest_plasma_frequency_eV": 2.81, "resistivity_times_mean_free_path_along_best_axis_1e-16_ohm_m2": 20.3, "resistivity_times_mean_free_path_along_worst_axis_1e-16_ohm_m2": 23.8, "spin_polarisation_of_current_percent": -34}, "ground_state": {"method": "r²SCAN", "program": "dft", "energy_above_hull_meV_per_atom": 60, "magnetic_order": "ferromagnetic", "kind_of_order_is_decided_in_this_method": false}, "notes_on_the_results": {"notes": ["The plasma frequency is 2.81 eV in the ab plane and 2.61 along c, with a root mean square of 2.74.", "The resistivity times λ is 20.3 × 10⁻¹⁶ Ω m² in the ab plane and 23.8 along c, with a harmonic mean of 21.3.", "The mean plasma frequency is 1.58 eV for the majority spin and 2.24 eV for the minority spin, which add in squares. In these sums the two spins have 0.30 and 0.59 states per eV and atom, with root-mean-square velocities of 2.80 and 2.85 × 10⁵ m/s. With one relaxation time, the current's spin polarisation is 34%, in favour of the minority spin.", "The remaining notes are on the crystal's structure and ground state.", "The magnetic order is undecided, since a rougher run with opposed spins, which are slight within the atomic spheres, ended near or below parallel spins and wasn't followed up. DFT often gives a metal weak moments that the real one lacks, so this one's may not be real."]}, "run_times": {"this_property": ["r²SCAN single point with band energies, 5 runs (4 atoms, 2,028 k-points, spin-polarised): from 24 s (bands at 196 k-points) to 32 s (bands at 320 k-points) on 16 vCPUs (AMD EPYC), summing to 2.2 min.", "BoltzTraP2, band interpolation and Boltzmann transport, 3 runs (4 atoms, 8 bands): from 5 s (84 irreducible k-points) to 7 s (476 irreducible k-points) on 4 vCPUs (AMD EPYC), summing to 18 s.", "Together these used 37 vCPU-minutes."]}}